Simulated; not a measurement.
{"formula": "MnSO4", "space_group": "F-43m", "property": "magnetic ordering temperature, exchange couplings and magnons", "method": {"name": "r²SCAN+U (U = 1.7 eV on Mn) fit to collinear orders' energies, with a classical Monte Carlo", "program": "The DFT code and UppASD 6.0.2", "known_error": "On oxides and fluorides with a U it was mostly too low, and came within a quarter of the measured ordering temperature for 7 of 9 in our first test but only 1 of 11 in a second, where it gave 0.1 to 2 times the measured one, and it was far too high for a ferromagnetic iodide."}, "notes": ["The couplings are from the energies of collinear orders, with the relaxed crystal held. 10 runs were made, in cells of up to 24 atoms. The k-meshes have 16 to 36 points.", "The Curie–Weiss temperature is much rougher than an ordering temperature, and can have the wrong sign where couplings compete.", "A coupling's neighbours are the number of such pairs that an atom of its first site has, on average.", "With the same couplings, quantum spins S would have mean-field and Curie–Weiss temperatures (S + 1)/S times as large as these classical ones.", "With a U the couplings and magnons may still be too strong. Classical spins order too low, which can hide that in the temperature.", "The remaining notes are on the crystal's structure and ground state.", "In our tests on oxides of divalent Mn or Ni, the gap in r²SCAN with a U was mostly too narrow, by up to 1.8 eV.", "r²SCAN+U can choose the wrong magnetic order, or give one to a crystal that really has none."], "caution": "Some of these results are doubtful; see the notes after them.", "values": {"neel_temperature_K": null, "mean_field_temperature_K": 12, "curie_weiss_temperature_K": -35, "model_keeps_the_order": true, "magnon_bandwidth_meV": 2.4, "fastest_magnon_speed_km_per_s": 1.5, "mean_spins_with_what_they_induce_μB": {"Mn": 5.0}, "chief_couplings": [{"pair": "Mn–Mn", "distance_Å": 5.69, "neighbours": 12, "spins": "67% opposed", "J_meV": -0.74}]}, "measured": ["Measured on MnSO4 (Cmcm): Curie-Weiss temperature -24 K (Curie-Weiss fit to paramagnetic susceptibility).", "Measured on MnSO4 (Cmcm): Curie-Weiss temperature -24 K (magnetic susceptibility)."], "structure": {"cell": {"a": 8.04}, "sites": [["Mn", "4a", 0, 0, 0], ["S", "4c", 0.25, 0.25, 0.25], ["O", "16e", 0.1445, 0.1445, 0.1445]], "relaxed_in": "r²SCAN+U (U = 1.7 eV on Mn)", "starting_structure": "a calculated one from the Open Quantum Materials Database"}, "ground_state": {"method": "r²SCAN+U", "program": "dft", "energy_above_hull_meV_per_atom": 104, "magnetic_order": "antiferromagnetic"}, "notes_on_the_results": {"notes": ["They are fitted to E = −Σ J e·e over pairs of unit vectors, so a positive J favours parallel spins. There are 2 couplings, out to 8.0 Å, which take in those of longer bonds. Of the couplings, 1 is too small to tell from none, and taken as none. The fit misses the energies by 0.01 meV per spin, where those energies span 6.0 meV per spin.", "All of one atom's couplings add up to: Mn +2.98 meV. In such a sum each counts as positive where it favours this order. In the model, parallel spins lie 6.0 meV per spin above this order, with the structure held.", "In the model this order is stable against every small turn, so no spiral, canting or other order lies lower.", "In a classical Monte Carlo (UppASD) it orders at 3.8 K, against 12 K in mean field. In two directions or three the order has next to no stiffness against a slow twist, since its couplings are weak there, or cancel. The Monte Carlo's figure then rests on what little holds the order together, and on the shape of the sample that was simulated, so it isn't given as a value. Whether and where the real crystal orders would also depend on quantum fluctuations and on the anisotropy, which is left out.", "The magnons are from linear spin-wave theory without anisotropy. The long waves' speed in the slowest direction couldn't be settled.", "The remaining notes are on the crystal's structure and ground state.", "The crystal lies 104 meV per atom above another structure of this formula, a measured one (COD 1538523) in space group Cmcm."]}, "run_times": {"this_property": ["r²SCAN+U single point, 10 runs (spin-polarised): from 8 s (12 atoms, 36 k-points) to 38 s (24 atoms, 16 k-points) on 4 vCPUs (Intel Xeon), summing to 3.1 min.", "UppASD, classical Heisenberg Monte Carlo temperature scan with the model's ground state and spin waves (2 spins and 12 couplings per cell, supercells of some thousands of spins): 20 s on 16 vCPUs (Intel Xeon).", "Together these used 18 vCPU-minutes."]}}